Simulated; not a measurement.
{"formula": "Ag8SiS6", "space_group": "Pna2_1", "property": "electric field gradients and quadrupole couplings", "method": {"name": "r²SCAN", "program": "dft", "known_error": "In our tests on 74 crystals, 83 quadrupole couplings of various elements lay typically 10% from the measured ones, and within 25% four times in five, though small ones can be far off."}, "notes": ["The gradients are for atoms at rest. Vzz is the tensor's principal value of largest size. A coupling is the size of eQVzz/h, for the isotope's tabulated quadrupole moment Q (Stone, IAEA, INDC(NDS)-0833, 2021). A site's number counts its element's sites in the structure's order.", "The remaining notes are on the crystal's structure and ground state.", "r²SCAN puts Cu's and Ag's filled d levels too high, so such a compound's gap is typically 0.6 to 1.1 eV too narrow, and can close."], "caution": "Some of these results are doubtful; see the notes after them.", "structure": {"cell": {"a": 15.086, "b": 7.465, "c": 10.569}, "sites": [["Ag", "4a", 0.0124, 0.0159, 0], ["Ag", "4a", 0.0614, 0.2336, 0.2249], ["Ag", "4a", 0.0683, 0.5719, 0.9067], ["Ag", "4a", 0.0888, 0.608, 0.5811], ["Ag", "4a", 0.1326, 0.2696, 0.7566], ["Ag", "4a", 0.2242, 0.0029, 0.9704], ["Ag", "4a", 0.231, 0.8769, 0.5771], ["Ag", "4a", 0.2402, 0.6304, 0.7919], ["Si", "4a", 0.1233, 0.7325, 0.2379], ["S", "4a", 0.0075, 0.728, 0.1216], ["S", "4a", 0.1134, 0.8259, 0.7562], ["S", "4a", 0.1203, 0.2692, 0.994], ["S", "4a", 0.1215, 0.5024, 0.3589], ["S", "4a", 0.1277, 0.9646, 0.3581], ["S", "4a", 0.2359, 0.7283, 0.1165]], "relaxed_in": "r²SCAN", "starting_structure": "a calculated one from the Materials Project"}, "values": {"sites": {"Ag1": {"Vzz_1e21_V_per_m2": 11.3, "asymmetry": 0.55}, "Ag2": {"Vzz_1e21_V_per_m2": 1.63, "asymmetry": 0.93}, "Ag3": {"Vzz_1e21_V_per_m2": -7.28, "asymmetry": 0.99}, "Ag4": {"Vzz_1e21_V_per_m2": -11.8, "asymmetry": 0.63}, "Ag5": {"Vzz_1e21_V_per_m2": 13.2, "asymmetry": 0.31}, "Ag6": {"Vzz_1e21_V_per_m2": 9.7, "asymmetry": 0.42}, "Ag7": {"Vzz_1e21_V_per_m2": -6.41, "asymmetry": 0.87}, "Ag8": {"Vzz_1e21_V_per_m2": -15.2, "asymmetry": 0.2}, "Si": {"Vzz_1e21_V_per_m2": 0.59, "asymmetry": 0.51}, "S1": {"Vzz_1e21_V_per_m2": 8.17, "asymmetry": 0.49, "Vzz_axis": "towards a neighbouring Si", "isotope": "33S", "quadrupole_coupling_size_MHz": 13.7, "highest_NQR_line_MHz": 7.12}, "S2": {"Vzz_1e21_V_per_m2": -2.3, "asymmetry": 0.89, "Vzz_axis": "at 55° to its shortest bond (to Ag)", "isotope": "33S", "quadrupole_coupling_size_MHz": 3.87, "highest_NQR_line_MHz": 2.17}, "S3": {"Vzz_1e21_V_per_m2": 2.62, "asymmetry": 0.86, "Vzz_axis": "at 54° to its shortest bond (to Ag)", "isotope": "33S", "quadrupole_coupling_size_MHz": 4.4, "highest_NQR_line_MHz": 2.45}, "S4": {"Vzz_1e21_V_per_m2": 7.54, "asymmetry": 0.64, "Vzz_axis": "towards a neighbouring Si", "isotope": "33S", "quadrupole_coupling_size_MHz": 12.7, "highest_NQR_line_MHz": 6.75}, "S5": {"Vzz_1e21_V_per_m2": 7.53, "asymmetry": 0.64, "Vzz_axis": "towards a neighbouring Si", "isotope": "33S", "quadrupole_coupling_size_MHz": 12.6, "highest_NQR_line_MHz": 6.74}, "S6": {"Vzz_1e21_V_per_m2": 8.12, "asymmetry": 0.28, "Vzz_axis": "towards a neighbouring Si", "isotope": "33S", "quadrupole_coupling_size_MHz": 13.6, "highest_NQR_line_MHz": 6.91}}}, "ground_state": {"method": "r²SCAN", "program": "dft", "energy_above_hull_meV_per_atom": 0, "magnetic_order": "none"}, "notes_on_the_results": {"notes": ["By Löwdin's projections, S1's p orbital along the axis of Vzz holds 1.40 electrons, and the two across it 1.72 each on average; S4's p orbital along the axis of Vzz holds 1.40 electrons, and the two across it 1.71 each on average; S6's p orbital along the axis of Vzz holds 1.39 electrons, and the two across it 1.72 each on average. These counts move charge from anions to cations, so they compare only between sites with like neighbours, and to about 0.03 electron. In our tests such counts followed large changes of a gradient, but not always those of about 10%.", "Where the asymmetry is near 1, Vzz's sign and axis say little."]}, "run_times": {"this_property": ["r²SCAN single point with electric field gradients (60 atoms, 36 k-points): 52 s on 16 vCPUs (AMD EPYC).", "r²SCAN single point (60 atoms, 36 k-points): 80 s on 16 vCPUs (AMD EPYC).", "Together these used 35 vCPU-minutes."]}}